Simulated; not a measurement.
{"formula": "PuH3", "space_group": "P6_3/mmc", "property": "infrared spectrum", "method": {"name": "r²SCAN, from the harmonic vibrations at Γ and the Born charges, with those charges from Berry phases, and with the electronic permittivity in HSE06", "program": "dft", "known_error": "In our tests of r²SCAN on 200 measured infrared and Raman lines of 41 crystals, half of the frequencies were within 1.6% and nine in ten within 7%, soft ones worst, but no intensity was compared with a measurement; none of those tests was on a magnet."}, "notes": ["Only a few kinds of bond are examined in naming a mode's motion, so it may also stretch others.", "The lines are at their harmonic, transverse frequencies. Stability away from Γ wasn't calculated. Intensities are areas, averaged over directions and for a mole of the formula as it's written. A relative one has the largest as 100, and is null where symmetry forbids the line. Brackets give the direction of the field that is absorbed. Only the main shares of the kinetic energy are given.", "The remaining notes are on the crystal's structure and ground state.", "A partly filled 5f shell has several states in r²SCAN, and a calculation can end in one that is up to 0.1 eV per atom above the lowest, with another gap and another ranking of the magnetic orders.", "r²SCAN puts the filled 5f levels of plutonium too high and the empty ones too low, so the real gap may be much wider than r²SCAN's.", "With spin–orbit coupling a gap in r²SCAN is usually too narrow, so it needn't be nearer the real one than the gap without.", "r²SCAN can choose the wrong magnetic order, or give one to a crystal that really has none."], "caution": "Some of these results are doubtful; see the notes after them.", "structure": {"cell": {"a": 3.752, "c": 6.714}, "sites": [["Pu", "2c", "1/3", "2/3", 0.25], ["H", "2b", 0, 0, 0.25], ["H", "4f", "1/3", "2/3", 0.5922]], "relaxed_in": "r²SCAN", "starting_structure": "a calculated one from the Materials Project"}, "values": {"infrared_active_lines": 4, "strongest_line_cm-1": null}, "ground_state": {"method": "r²SCAN", "program": "dft", "energy_above_hull_meV_per_atom": 0, "magnetic_order": "antiferromagnetic"}, "notes_on_the_results": {"notes": ["In our tests HSE06's electronic permittivity was 5% below the measured one in MnO, and 7 to 25% below PBEsol+U's in four oxides. In r²SCAN the least direct gap is only 0.17 eV, under our limit of 0.3 eV, below which the response to a field may not be converged. So the spectrum's numbers are only as calculated, and none but the number of lines counts as a value.", "By symmetry, the optical modes are A1g + E1g + 3E2g, seen in Raman spectra alone; 2A2u + 2E1u, seen in infrared spectra alone; and 3B1g + B2u + E2u, seen in neither.", "The Born charges, as means over directions and each element's atoms, are 2.73 for Pu and −0.91 for H. A line's dipole needn't follow from the mean Born charges, since their principal values run from −1.17 to −0.27 for H.", "The highest longitudinal wave lies at 1424 cm⁻¹.", "Spin–orbit coupling closes the gap in r²SCAN, so these values, which leave it out, may be far off.", "The remaining notes are on the crystal's structure and ground state.", "The ground state's moments on plutonium are the spins alone, without the orbital moments that spin–orbit coupling brings. The real moments on plutonium, and their order, may be quite different, or they may vanish."]}, "run_times": {"this_property": ["r²SCAN finite-difference Γ-point phonons with their ground state (8 atoms, 600 k-points, spin-polarised): 2.0 min on 16 vCPUs (AMD EPYC).", "r²SCAN single point with Berry-phase polarisation, 3 runs (8 atoms, 600 k-points, spin-polarised): 37 to 46 s each on 4 vCPUs (AMD EPYC), summing to 2.1 min.", "r²SCAN single point with Berry-phase polarisation, 4 runs (8 atoms, 600 k-points, spin-polarised): 26 to 35 s each on 16 vCPUs (AMD EPYC), summing to 2.1 min.", "HSE06 single point (8 atoms, 144 k-points, spin-polarised): 46 s on 16 vCPUs (AMD EPYC).", "HSE06 DFPT permittivity and Born charges with their ground state (8 atoms, 144 k-points, 600-point k-mesh for the field's response in a reduced basis, 2,048-point k-mesh for the sum of the electric susceptibility, 32-point k-mesh for the exact exchange in that response, spin-polarised): 18 min on 16 vCPUs (AMD EPYC).", "Together these used 6.1 vCPU-hours."]}}